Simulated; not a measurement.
{"formula": "ZnSbO2Br", "space_group": "P2_1/m", "property": "one free layer's structure and bands, and the energy to peel it off the crystal", "method": {"name": "r²SCAN+rVV10, with HSE06 for the gap that is marked so", "program": "dft", "known_error": "In our tests its exfoliation energies lay within the wide scatter of measurements for three crystals and 35% under the one measurement for a fourth, the gaps of 11 monolayers were on average a fifth narrower than tunnelling spectra give on a substrate (which itself narrows them), and the ionisation energies of three dichalcogenides were within 0.15 eV of the usual values on a substrate, so that with the narrow gaps their affinities came out 0.4 to 0.6 eV too large, while wide-gap BN's ionisation energy was 1.5 eV too small. Those tests were all without HSE06."}, "notes": ["X lies along the layer's a, and Y along its b.", "Here k is in the reciprocal vectors of the layer's cell.", "The layer's other figures leave out spin–orbit coupling.", "The layer was relaxed with about 14 Å of vacuum between its images, keeping its symmetry, and wasn't tested for distortions or unstable vibrations. Its cell is converged to about 0.3% by its stress, with any steps made between relaxations in fixed cells.", "The space group and the ground state are the bulk crystal's, as are the sizes of the errors in the later notes, though their warnings about the method hold for the layer too.", "The remaining notes are on the crystal's structure and ground state.", "The gap in r²SCAN+rVV10 is typically 20 to 30% too narrow, by our tests."], "caution": "Some of these results are doubtful; see the notes after them.", "structure": {"free_layer": {"layer_group_in_its_standard_setting": "p2_1/m11", "cell": {"a": 4.023, "b": 6.786, "gamma": 90.0}, "columns": ["element", "x", "y", "height_Å"], "atoms": [["Zn", 0.75, 0.1229, -0.772], ["Zn", 0.25, 0.8771, 0.772], ["Sb", 0.75, 0.6164, -1.162], ["Sb", 0.25, 0.3836, 1.162], ["O", 0.25, 0.5945, -0.35], ["O", 0.75, 0.853, -0.003], ["O", 0.25, 0.147, 0.003], ["O", 0.75, 0.4055, 0.35], ["Br", 0.75, 0.1901, -3.017], ["Br", 0.25, 0.8099, 3.017]], "relaxed_in": "r²SCAN+rVV10"}, "bulk_crystal": {"cell": {"a": 6.643, "b": 4.024, "c": 6.978, "beta": 91.06}, "sites": [["Zn", "2e", 0.1046, 0.25, 0.1276], ["Sb", "2e", 0.1757, 0.25, 0.62], ["O", "2e", 0.006, 0.25, 0.8559], ["O", "2e", 0.9532, 0.25, 0.399], ["Br", "2e", 0.4482, 0.25, 0.2175]], "relaxed_in": "r²SCAN+rVV10", "starting_structure": "a calculated one from the Alexandria database"}}, "values": {"exfoliation_energy_meV_per_Å2": 26.6, "exfoliation_energy_meV_per_atom": 75, "layer_band_gap_eV": 3.17, "layer_gap_is_direct": null, "layer_least_direct_gap_eV": 3.21, "layer_least_direct_gap_at": "Y", "layer_band_gap_hse06_eV": 3.94, "layer_band_gap_with_spin_orbit_eV": 3.1, "layer_ionisation_energy_eV": 6.93, "layer_electron_affinity_eV": 3.77, "layer_magnetic_order": "none", "layer_thickness_between_outermost_nuclei_Å": 6.03, "layer_strain_when_freed_percent": {"least": -2.8, "greatest": 0.0}, "layer_spacing_in_the_crystal_Å": 6.64, "shortest_contact_between_layers_Å": 3.39}, "ground_state": {"method": "r²SCAN+rVV10", "program": "dft", "energy_above_hull_meV_per_atom": 32, "magnetic_order": "none"}, "notes_on_the_results": {"notes": ["The layer's gap comes out indirect, with its valence top at Γ and its conduction bottom at a point near k = (0.48, 0.5), but by under 0.1 eV, too little for the method to settle.", "In HSE06, by the DFT code, at the same positions and without spin–orbit coupling, the layer's gap is 3.94 eV, direct or nearly so. The crystal's gap in HSE06 is 3.55 eV.", "In the DFT code's r²SCAN+rVV10, the layer's gap is 3.10 eV with spin–orbit coupling and 3.17 eV without.", "The shortest contact between the crystal's layers is Sb–Br, which may be partly a chemical bond, unlike those in the van der Waals crystals of our tests."]}, "run_times": {"this_property": ["r²SCAN+rVV10 single point, 11 runs (10 atoms): from 11 s (15 k-points, cell with vacuum) to 25 s (24 k-points, cell with vacuum) on 4 vCPUs (Intel Xeon), summing to 3.3 min.", "r²SCAN+rVV10 relaxation in a fixed cell, 5 runs (10 atoms, 24 k-points, cell with vacuum): from 7 s (5 steps) to 17 s (7 steps) on 16 vCPUs (Intel Xeon), summing to 64 s.", "r²SCAN+rVV10 single point with band energies, 4 runs (10 atoms): from 4 s (18 k-points, bands at 32 k-points) to 30 s (24 k-points, bands at 52 k-points, cell with vacuum) on 16 vCPUs, summing to 51 s.", "r²SCAN+rVV10 single point with band energies, 2 runs (10 atoms, bands at 18 k-points): 20 s (18 k-points) and 35 s (24 k-points, cell with vacuum) on 4 vCPUs (Intel Xeon).", "HSE06 single point with band energies, 2 runs (10 atoms): 27 s (15 k-points, bands at 5 k-points, cell with vacuum) and 30 s (54 k-points, bands at 8 k-points) on 16 vCPUs (Intel Xeon).", "r²SCAN+rVV10+SOC single point with band energies (10 atoms, 15 k-points, bands at 13 k-points, cell with vacuum): 17 s on 16 vCPUs (Intel Xeon).", "Together these used 67 vCPU-minutes."]}}